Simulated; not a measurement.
{"formula": "MnPt3Zn2", "space_group": "P4/mmm", "property": "electric field gradients and quadrupole couplings", "method": {"name": "r²SCAN", "program": "dft", "known_error": "These runs use the DFT code's usual PAW data, as the ground state did."}, "notes": ["The gradients are for atoms at rest. Vzz is the tensor's principal value of largest size. A coupling is the size of eQVzz/h, for the isotope's tabulated quadrupole moment Q (Stone, IAEA, INDC(NDS)-0833, 2021). A site's number counts its element's sites in the structure's order.", "Spin–orbit coupling is left out, which can move the gradients at and beside Pt. In our tests it moved some heavy elements' by next to nothing, and Bi's in Bi₂Se₃ by over half.", "The gradients are those of the magnetic state, whose order, uneven filling of the orbitals or slight distortion can give a site a gradient or an asymmetry that the structure's symmetry forbids. Where it makes a site's atoms differ, the largest is given. An NQR line leaves out the hyperfine field of that order, which would split it.", "The remaining notes are on the crystal's structure and ground state.", "r²SCAN can give a metal moments that are too large, or that the real one lacks, and can choose the wrong order."], "caution": "Some of these results are doubtful; see the notes after them.", "values": {"sites": {"Mn": {"Vzz_1e21_V_per_m2": -2.35, "asymmetry": 0.0, "isotope": "55Mn", "quadrupole_coupling_size_MHz": 18.7, "highest_NQR_line_MHz": 5.62}, "Pt1": {"Vzz_1e21_V_per_m2": 18.8, "asymmetry": 0.0, "Vzz_axis": "along c"}, "Pt2": {"Vzz_1e21_V_per_m2": 17.7, "asymmetry": 0.0, "Vzz_axis": "along c"}, "Zn": {"Vzz_1e21_V_per_m2": -2.15, "asymmetry": 0.0, "isotope": "67Zn", "quadrupole_coupling_size_MHz": 6.35, "highest_NQR_line_MHz": 1.91}}}, "structure": {"cell": {"a": 2.858, "c": 10.532}, "sites": [["Mn", "1a", 0, 0, 0], ["Pt", "1d", 0.5, 0.5, 0.5], ["Pt", "2h", 0.5, 0.5, 0.172], ["Zn", "2g", 0, 0, 0.3363]], "relaxed_in": "r²SCAN", "starting_structure": "a calculated one from the Alexandria database"}, "ground_state": {"method": "r²SCAN", "program": "dft", "energy_above_hull_meV_per_atom": 2, "magnetic_order": "antiferromagnetic"}, "notes_on_the_results": {"notes": ["By Löwdin's projections in the DFT code, Pt1's d orbitals hold 9.32 electrons, and dxy + dx²−y² − (dxz + dyz)/2 − dz² is −0.06, with z along the axis of Vzz; Pt2's d orbitals hold 9.23 electrons, and dxy + dx²−y² − (dxz + dyz)/2 − dz² is −0.06, with z along the axis of Vzz. These counts move charge from anions to cations, so they compare only between sites with like neighbours, and to about 0.03 electron. A positive imbalance makes Vzz more positive, but uneven p orbitals, which aren't counted, often outweigh it.", "The gradient at Pt1 and Pt2 is what is left of large parts that cancel.", "At Mn and Zn, a coarser mesh of k-points may change the gradient by up to a quarter, or by 0.04 × 10²¹ V/m² where it is small.", "We haven't compared a gradient at Pt1 and Pt2 with measurement, so the known error doesn't cover it."]}, "run_times": {"this_property": ["r²SCAN single point with electric field gradients (12 atoms, 1,024 k-points, spin-polarised): 6.7 min on 4 vCPUs (Intel Xeon).", "r²SCAN single point with electric field gradients on a coarser k-mesh as a check (12 atoms, 486 k-points, spin-polarised): 2.5 min on 4 vCPUs (Intel Xeon).", "r²SCAN single point (12 atoms, 486 k-points, spin-polarised): 21 s on 16 vCPUs (AMD EPYC).", "Together these used 42 vCPU-minutes."]}}